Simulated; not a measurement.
{"formula": "SrGaTaO5", "space_group": "C2/c", "property": "point defect", "of": {"defect": "F on O's site", "site": ["O", "4e", 0, 0.062, 0.25]}, "method": {"name": "HSE06 supercell at one k-point, with the atoms held where r²SCAN left them after a search in PBEsol, and corrected for its size", "program": "VASP 6.6.1, with our DFT code for the band gap and the permittivities, and pydefect 0.10.1 for the correction"}, "notes": ["Only the nearest neighbours are listed, so longer bonds may be left out.", "In such a compound of Ta, HSE06's gap may be too wide as well as too narrow, and the levels' depths err with it.", "The remaining notes are on the crystal's structure and ground state.", "In a wide-gap oxide of Ti, V, Nb, Ta, Mo or W, the gap in r²SCAN is typically 0 to 15% below the measured edge of absorption, by our tests."], "caution": "Some of these results are doubtful; see the notes after them.", "structure": {"cell": {"a": 6.912, "b": 9.239, "c": 7.482, "beta": 113.98}, "sites": [["Sr", "4e", 0, 0.3301, 0.25], ["Ga", "4e", 0, 0.6864, 0.25], ["Ta", "4a", 0, 0, 0], ["O", "4e", 0, 0.062, 0.25], ["O", "8f", 0.0961, 0.2008, 0.5999], ["O", "8f", 0.2003, 0.4402, 0.9129]], "relaxed_in": "r²SCAN", "starting_structure": "a calculated one from the Alexandria database"}, "values": {"host_band_gap_eV": 5.22, "stable_charges": [1, 0], "further_charges_may_be_stable": true, "transition_levels": [{"charges": "+1/0", "above_valence_band_eV": null, "below_conduction_band_eV": null}]}, "ground_state": {"method": "r²SCAN", "program": "our DFT code", "energy_above_hull_meV_per_atom": 0, "magnetic_order": "none"}, "notes_on_the_results": {"notes": ["Charges from +1 to −1 were calculated, in a supercell of 80 atoms whose images lie 10.5 Å apart. There, at one mean-value k-point, away from Γ, VASP relaxed eleven defect structures with PBEsol, and then, with r²SCAN, the best at each charge that the defect held. A relaxation stops, often at its first step in the second functional, once it is predicted to gain under 4 meV more in the first or 8 meV in the second, and that gain is counted. One that runs out of steps may have up to 50 meV left. The size correction (after Kumagai and Oba) uses a static permittivity of 13 to 38 by axis. Of three sites it is on the one that is lowest at a charge of +1, by 0.05 and 0.36 eV in PBEsol. Its other charges were started only there, and on another site its levels may differ.", "VASP then ran HSE06 on two of the defect's structures and on the perfect cell, with the atoms held. Those are the states that were stable in r²SCAN or might become so, and the hybrid hasn't tested any other charge. The valence-band top is the perfect cell's highest level, moved by r²SCAN's step from its k-point to the true top, and the gap of 5.2 eV is HSE06's by our DFT code. These values leave out spin–orbit coupling, which narrows the ground state's gap by 0.05 eV.", "As the Fermi level rises through the gap, the defect's charge goes from +1 to 0. (+1/0) isn't settled: at a charge of 0, the study in r²SCAN, with self-interaction taken out, traps its electron, and the hybrid binds it less than that study does, and by under 0.6 eV if at all, on a structure from that study. It isn't known whether the defect can turn negative.", "Counting from the valence-band top, the study from r²SCAN's energies, in the same gap, has (+1/0) at 4.73 eV. That study's energy at a charge of 0 isn't plain r²SCAN's, whose self-interaction tends to spread a carrier. The trapped electron's energy is taken from its orbital, as calculated in the same structure without that carrier.", "At a charge of +1, it has 2 Ta at 2.13 Å and 1 Sr at 2.48 Å, where O had 2 Ta at 1.96 Å and 1 Sr at 2.48 Å.", "With self-interaction taken out, the study in r²SCAN traps an electron 0.49 eV from the conduction-band bottom, at a charge of 0. Methods can differ by half an eV or more on such a carrier, even on one structure.", "At a charge of −1 the extra electrons spread widely from each of the search's usual starting structures that settled in PBEsol, whose conduction band lies too low. So three distorted starting structures were relaxed again at a k-point where that band lies 0.19 eV higher. None gave a settled structure with those electrons localised in the gap. A DX centre isn't ruled out.", "These further numbers aren't settled. A state at a charge of 0 isn't counted, since a carrier is bound less than in r²SCAN with its self-interaction taken out. If it is counted, then by HSE06's own states, at +1 and 0, (+1/0) lies 0.01 eV below the conduction-band bottom.", "No starting structure put a second electron into the first one's distortion, so a state with two may lie lower than any here, which would deepen its level or add one."], "on_the_method": {"known_error": "Twenty donors' levels were 0.13 eV from measured ones on average, but the eight deeper than 0.1 eV were 0.3 off and the worst 1.2."}}, "run_times": {"this_property": ["Our DFT code, r²SCAN single point (16 atoms, 45 k-points): 3 s on 4 vCPUs (AMD EPYC 9R05).", "Our DFT code, HSE06 single point with band energies (16 atoms, 24 k-points, bands at 1 k-point): 41 s on 16 vCPUs (AMD EPYC).", "Our DFT code, r²SCAN single point with band energies (16 atoms, 100 k-points, bands at 4 k-points): 12 s on 4 vCPUs (Intel Xeon 6975P-C).", "Our DFT code, r²SCAN DFPT Γ-point phonons, permittivity and Born charges with their ground state (16 atoms, 45 k-points, further k-points of its own for the field's response): 27 s on 16 vCPUs (AMD EPYC).", "pydefect, finite-size charge corrections, 14 runs: 2 to 4 s each on 4 vCPUs, summing to 34 s.", "Its runs, timed or not, include those on the perfect crystal, and the semilocal search for the defect's structures."]}}